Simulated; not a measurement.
{"formula": "FeNiAl2", "space_group": "Fm-3m", "property": "optical response and colour of a metal", "method": {"name": "r²SCAN", "program": "dft", "known_error": "In our tests on 21 metals, its reflectance near 633 nm missed the measured one by 4 percentage points in the median, but by 19 to 28 in copper, TiN and AuAl₂, and in an earlier test by 38 in VN."}, "notes": ["The spectrum is that of independent particles, without local fields or spin–orbit coupling. The free electrons' damping isn't calculated, but taken as 0.1 eV. The transitions between bands are smeared by 0.1 eV, and their lifetimes, which would smooth peaks and dips, are left out.", "A reflectance is a flat surface's at normal incidence, and the colour is that of its mirror reflection in daylight. They and ε are means over polarisations. The film is free-standing and has that mean ε, and the sunlight is AM1.5G. The sphere is far smaller than the wavelength, and a value for a range is a mean over photon energy.", "These are the figures of the magnetic order that is given, and can change much with that order. The plasma energy and colour can be far off if the moments are false. Its magnetic order, with its orbitals, has less symmetry than the structure, and so adds to any difference between polarisations. Domains, or warmth, would average that part out.", "The lowest plasmon is taken as the first energy at which ε₁ rises through zero with an ε₂ under 2, or under 5 if that zero is sharp. The strongest peak of energy loss can lie far higher. Over 8 eV ε₁ often grazes zero, so the plasmon can be many eV wide, and another zero could have counted. Its energy hasn't been tested against measurement.", "The remaining notes are on the crystal's structure and ground state.", "r²SCAN puts the magnetic metals Cr, Fe and Co too low in energy beside many of their compounds, so one that has been made can seem unstable, most of all where that element is among its competing phases.", "r²SCAN can give a metal moments that are too large, or that the real one lacks, and can choose the wrong order."], "caution": "The crystal's structure or ground state is in some doubt; see the notes after the results.", "structure": {"cell": {"a": 5.743}, "sites": [["Fe", "4a", 0, 0, 0], ["Ni", "4b", 0.5, 0.5, 0.5], ["Al", "8c", 0.25, 0.25, 0.25]], "relaxed_in": "r²SCAN", "starting_structure": "a calculated one from the Open Quantum Materials Database"}, "values": {"unscreened_plasma_energy_of_free_electrons_eV": 2.92, "lowest_plasmon_eV": 19.5, "interband_onset_eV": null, "reflectance_percent": {"450 nm": 43, "550 nm": 51, "633 nm": 62, "650 nm": 62}, "permittivity_at_633_nm": {"ε1": -7.5, "ε2": 18}, "interband_ε2": {"0.5 eV": 49, "0.75 eV": 41, "1 eV": 35, "1.25 eV": 30, "1.5 eV": 30, "2 eV": 17, "3 eV": 8.3, "5 eV": 9.6}, "plasmonic_quality_−ε1/ε2_at_633_nm": 0.41, "colour_CIELAB": {"L*": 78, "a*": 3, "b*": 9, "C*": 10}, "sunlight_absorbed_by_an_opaque_piece_percent": 44, "daylight_through_a_10_nm_film_percent": 31, "width_of_hyperbolic_range_eV": null, "absorption_of_a_small_sphere_in_water_um2_per_um3": {"400 to 700 nm": 22, "700 to 1350 nm": 4.6}, "mean_interband_ε2_from_800_to_2500_nm": 36}, "ground_state": {"method": "r²SCAN", "program": "dft", "energy_above_hull_meV_per_atom": 37, "magnetic_order": "antiferromagnetic"}, "notes_on_the_results": {"notes": ["The mean ε₁ first rises through zero at 0.79 eV, but with an ε₂ of 41 that is too damped to count as a plasmon. The lowest zero that is sharp, or has little loss, is the plasmon at 19.50 eV.", "Up to 8 eV, the mean ε₂ of the transitions between bands has a local peak of 10 at 6.8 eV. It is already over 1 at 0.3 eV, the lowest energy that is looked at, so no onset is given. A clear window, in which it stays under 1 just above the plasmon, is looked for only where the plasmon lies under 5 eV.", "Between 0.5 and 5 eV, a small sphere of it in water absorbs with its most prominent peak at 3.28 eV, where its cross-section for each volume is 33 μm² per μm³ and ε is 0.68 + 7.4i for the polarisation that absorbs most. The sphere's plasmon needs ε₁ near −3.5 and a small ε₂.", "From 0.64 eV to 1.12 eV, ε₁ is negative for one polarisation and positive for another, and that is the widest of several such stretches. But to count as hyperbolic it has to be larger in size than ε₂ in both, and no such range is 0.05 eV wide. Within that stretch it comes nearest at 0.72 eV, where ε is −7.0 + 53i along b and 6.7 + 29i along c.", "The order of its spins splits polarisations that the structure makes alike, so its contrast between polarisations and any hyperbolic range may owe something to that order, and aren't given as values.", "The remaining notes are on the crystal's structure and ground state.", "Another structure of this formula, one from OQMD in space group P4/mmm, lies 23 meV per atom below the crystal.", "In its magnetic order, a distortion strains the crystal by up to 1.4%, which is averaged out in the structure that is given."]}, "run_times": {"this_property": ["r²SCAN single point with independent-particle optics (16 atoms, 1,728 k-points, 183 bands, k·p interpolation between the k-points, spin-polarised): 4.0 min on 16 vCPUs (AMD EPYC)."]}}